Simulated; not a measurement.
{"formula": "KPuO(AsO4)", "space_group": "C2/c", "property": "relaxed structure and formation energy", "method": {"name": "r²SCAN", "program": "dft", "known_error": "On compounds of Pa to Cm in our tests, with or without rVV10, it missed over 50 measured formation enthalpies by 0.07 to 0.08 eV per atom and 147 volumes by 2.2% on average."}, "notes": ["A learned potential took the relaxation's first steps, and DFT finished it. No distortion of lower symmetry was looked for, except any that an order of spins or orbitals brings, so the crystal may be unstable against one.", "The values with spin–orbit coupling rest on a further run, with no atom moved and the spins started along c. All the others leave it out. With Pa to Cm we haven't tested the coupling's effect on the formation energy against measurement, and it can differ much between functionals and between programs.", "The hull is built from a list of measured and predicted phases of these elements, in the same method. Most of those were relaxed by a learned potential and then loosely by DFT, which in a few left the potential's cell as it was.", "In our tests the cohesive energies of Th to Cm missed by up to 1 eV per atom.", "The density takes Pu's mass number as 244.", "A label such as O1 counts that element's sites, in the structure's order.", "Our list of phases has no other structure of this formula, so none was compared.", "A partly filled 5f shell has several states in r²SCAN, and a calculation can end in one that is up to 0.1 eV per atom above the lowest, with another gap and another ranking of the magnetic orders.", "The moments on plutonium are the spins alone, without the orbital moment, which opposes the spin and is usually as large or larger. The real moments on plutonium, and their order, may be quite different, or they may vanish.", "Plutonium has no stable isotope, so this crystal is radioactive.", "With spin–orbit coupling a gap in r²SCAN is usually too narrow, so it needn't be nearer the real one than the gap without.", "r²SCAN can choose the wrong magnetic order, or give one to a crystal that really has none."], "caution": "Some of these results are doubtful; see the notes after them.", "values": {"formation_energy_eV_per_atom": -2.377, "energy_above_hull_meV_per_atom": 10, "cohesive_energy_eV_per_atom": 5.02, "band_gap_eV": 0.93, "gap_is_direct": true, "least_direct_gap_eV": 0.93, "density_g_per_cm3": 5.6, "volume_Å3_per_atom": 16.24, "magnetic_order": "ferromagnetic", "kind_of_order_is_decided_in_this_method": false, "net_moment_μB_per_formula_unit": 4.0, "formation_energy_with_spin_orbit_eV_per_atom": -2.391, "band_gap_with_spin_orbit_eV": 0.8, "dimensions_of_bonding": 3, "is_polar": false, "nearest_neighbours_Å": {"As–O": 1.69, "Pu–O": 2.08, "K–O": 2.61}, "neighbours": {"K": "7 O at 2.61 to 2.99 Å", "Pu": "6 O (2 at 2.08, 2 at 2.31 and 2 at 2.32 Å) [PuO₆ octahedron, uneven bonds, angles 84 to 96°]", "As": "4 O (2 at 1.69 and 2 at 1.70 Å) [AsO₄ tetrahedron]", "O1": "2 Pu at 2.08 Å (142° apart) and 1 K at 2.61 Å", "O2": "1 As at 1.70 Å, 1 Pu at 2.32 Å and 2 K at 2.81 and 2.99 Å", "O3": "1 As at 1.69 Å, 1 Pu at 2.31 Å and 1 K at 2.77 Å"}, "shortest_distances_of_other_pairs_Å": {"K–Pu": 3.75, "Pu–Pu": 3.94}, "lowest_mixture_of_other_formulas": [{"formula": "KAsO3", "space_group": "Pbcn", "share_of_atoms": 0.625, "formation_energy_eV_per_atom": -1.671, "structure_is_from": "the Materials Project"}, {"formula": "PuO2", "space_group": "Fm-3m", "share_of_atoms": 0.375, "formation_energy_eV_per_atom": -3.581, "structure_is_from": "the Materials Project"}], "energy_above_that_mixture_meV_per_atom": 10}, "structure": {"cell": {"a": 7.41, "b": 9.816, "c": 7.884, "beta": 114.99}, "sites": [["K", "4e", 0, 0.3341, 0.25], ["Pu", "4a", 0, 0, 0], ["As", "4e", 0, 0.6845, 0.25], ["O", "4e", 0, 0.0683, 0.25], ["O", "8f", 0.0911, 0.2163, 0.6276], ["O", "8f", 0.1785, 0.4194, 0.9]], "relaxed_in": "r²SCAN", "before_relaxation": {"source": "a calculated one from the Alexandria database", "space_group": "C2/c", "cell": {"a": 7.484, "b": 9.902, "c": 7.918, "beta": 114.45}, "sites": [["K", "4e", 0, 0.3327, 0.25], ["Pu", "4a", 0, 0, 0], ["As", "4e", 0, 0.6838, 0.25], ["O", "4e", 0, 0.0646, 0.25], ["O", "8f", 0.0897, 0.216, 0.6229], ["O", "8f", 0.1806, 0.4218, 0.8981]]}}, "notes_on_the_results": {"notes": ["Through its 6 O, Pu shares corners with 2 Pu (Pu–O–Pu 142°) and 4 As. Through its 4 O, As shares corners with 4 Pu. That count leaves out K.", "The formation energy is relative to bcc K, distorted δ-Pu (not its usual form, antiferromagnetic in r²SCAN, unlike the real metal), black As (not its usual form) and O₂ molecules.", "The magnetic order is undecided, since the lowest states are too close to rank with confidence.", "The band gap is direct, at a point near k = (0.33, 0, −0.01). Both edges of the gap belong to the majority spin. The valence bands are as high at Γ, to within 0.01 eV. r²SCAN puts the filled 5f levels of plutonium too high and the empty ones too low, so the real gap may be much wider than r²SCAN's, as it was by 1.5 to 2 eV in our tests of three dioxides. Here k is in the reciprocal axes of the conventional cell."]}, "run_times": {"relaxation_and_ground_state": ["The learned potential PET-OMat, first guess at the structure, which DFT may not use (16 atoms): 9 s on 4 vCPUs (AMD EPYC).", "r²SCAN single point (16 atoms, 36 k-points, spin-polarised): 79 s on 4 vCPUs (Intel Xeon).", "r²SCAN single point, 18 runs (spin-polarised): from 23 s (16 atoms, 96 k-points, light settings) to 4.6 min (32 atoms, 90 k-points) on 16 vCPUs (Intel Xeon), summing to 24 min.", "r²SCAN relaxation (16 atoms, 84 k-points, spin-polarised, 7 steps): 3.5 min on 16 vCPUs (Intel Xeon).", "r²SCAN single point with band energies, 3 runs (16 atoms, spin-polarised): from 49 s (48 k-points, bands at 17 k-points) to 1.8 min (180 k-points, bands at 179 k-points) on 16 vCPUs (Intel Xeon), summing to 4.1 min.", "r²SCAN+SOC single point with band energies, 2 runs (16 atoms, 48 k-points): 8.1 min (bands at 17 k-points) and 21 min (with a search for the band edges over many further k-points) on 16 vCPUs (Intel Xeon).", "Together these used 17 vCPU-hours."]}}